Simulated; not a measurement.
{"material": "amorphous SiO₂/largely crystalline HfO₂ with an oxide layer of 50% Ba and 50% Bi", "family": "dipole layers between amorphous silica and largely crystalline hafnia", "design": {"dopant": "Ba", "codopant": "Bi", "share": 50}, "added_cations_1e14_per_cm2": {"Ba": 3.63, "Bi": 3.63}, "method": "Learned potentials made this structure. NEP89 quenched the two films, and PET-MAD relaxed them, and then, with every mass set to 25 u, melted the middle of the stack at 5000 K, held it at 3200 K for 4.5 ps, cooled it to 1400 K in 9 ps and then to 100 K, and relaxed it. r²SCAN at 500 eV (PAW, Γ point, dipole correction) then relaxed it for up to 12 steps, towards 0.12 eV/Å. Atoms tagged 0 stayed where the potentials put them, and those tagged 2 moved as one body. The undoped stacks' and crystalline oxides' values were calculated beforehand in the DFT code, with the same PAW files. A threshold shift is the vacuum step of a blank, which is the same stack with a layer of HfO₂, less this stack's.", "check_against_measurements": "This method missed its check: for six elements, differences between mean shifts were 0.32 V off, where 0.25 was allowed and predicting no change gives 0.44. That supports a large change's direction, and not its size. The other quantities are unchecked. No measured shift was compared for Ba. No measured shift was compared for Bi.", "limits": "There is no silicon channel, gate metal or fixed charge, and the layer was put at the interface by hand. The potentials have no explicit long-range electrostatics. PET-MAD's energies favour large dipoles more than r²SCAN's do, so it probably exaggerates differences between layers. The slab's free faces can set its gap. The melt's height is fixed by an assumed volume for each oxide, which the added thickness mostly repeats.", "note": "This is one small glass. Its step scatters from glass to glass by 0.6 to 1.2 V, depending on the layer, so only the mean of many is a prediction. A state's shares are as the DFT code divides it among the atoms, and another division would give other shares.", "zero_of_the_shifts": "The blank only adds HfO₂ to HfO₂, which should shift nothing, yet its vacuum step lies 0.26 ± 0.05 V from that of the stack with no layer, for an unknown cause. So the zero of these shifts is unsure by about that much, and those from the blank were mostly more negative than the measured ones.", "threshold_shift_of_all_cells_V": {"mean": -1.156, "standard_error": 0.077, "cells": 127, "mean_from_the_stack_with_no_layer": -0.893}, "r2SCAN": {"vacuum_step_hafnia_less_silica_eV": 0.125, "slab_gap_eV": 3.389, "highest_filled_state_shares": {"O": 0.81, "Si": 0.0, "Hf": 0.03, "Ba": 0.01, "Bi": 0.15}, "lowest_empty_state_shares": {"O": 0.45, "Si": 0.04, "Hf": 0.05, "Ba": 0.01, "Bi": 0.46}, "threshold_shift_V": -1.802, "largest_force_left_eV_per_angstrom": 0.096, "dopants": {"Ba": {"effective_coordination_number": 5.44, "oxygen_bond_angstrom": 2.697, "share_of_its_oxygens_on_Si": 0.23, "share_of_its_oxygens_on_Hf": 0.73}, "Bi": {"effective_coordination_number": 3.49, "oxygen_bond_angstrom": 2.17, "share_of_its_oxygens_on_Si": 0.14, "share_of_its_oxygens_on_Hf": 0.79}}, "Si_O_Si_bridges": 46, "oxygens_on_one_Si": 4, "O_O_bonds": 0}, "structure_from_the_learned_potentials": {"cell_angstrom": [10.5, 10.5, 30.0], "elements": "O O O O Si O O Si Si Si O O Si O O O O Si Si O O O O O Si Si O Si O O O O O Si Si Si O Si Si Si Si O O O O O O Si O O O O O O O O O O Si Si Si O O Si O O Si O O O Si O O O Hf O O Hf O O O Hf O O Hf O Hf Hf O O O O Hf Hf Hf O O O Hf Hf O O O O O O O Hf Hf Hf Hf O O Hf Hf O O O O Hf O O Hf Hf O Hf O Hf O O O Hf O O O O O O Hf O O O O O O Ba O O O Ba Bi O Ba O O Bi Ba O Bi O Bi O", "tags": "010010111110011101101110100110101000000001110010011010100001000001101110212112121222212221121112211222222211111112221111121121121212121222221211111111111111111111", "positions_angstrom": [[6.782, 2.084, 7.606], [7.877, 0.554, 12.279], [2.41, 1.189, 8.404], [6.141, 0.869, 5.367], [2.825, 9.506, 10.666], [6.708, 7.78, 6.635], [5.776, 6.994, 12.353], [8.816, 1.76, 11.687], [10.17, 5.545, 9.896], [5.598, 8.268, 11.367], [1.741, 3.696, 12.732], [4.824, 8.987, 5.488], [7.979, 6.825, 7.053], [7.175, 2.883, 14.277], [4.677, 5.614, 10.45], [0.658, 6.71, 10.538], [10.348, 5.186, 8.288], [2.836, 1.905, 9.796], [8.294, 7.602, 9.956], [9.706, 1.882, 8.009], [1.466, 2.25, 10.556], [9.357, 8.561, 10.753], [8.657, 6.055, 10.338], [5.014, 4.557, 7.804], [6.333, 0.578, 11.682], [10.426, 5.354, 6.673], [1.465, 5.712, 6.221], [0.722, 3.17, 11.646], [2.381, 9.242, 9.183], [2.702, 5.34, 8.499], [10.372, 4.224, 10.782], [10.083, 3.88, 6.116], [10.134, 2.229, 12.474], [9.359, 0.531, 8.843], [7.016, 2.098, 5.994], [4.957, 0.007, 6.095], [5.346, 5.989, 5.545], [6.513, 0.741, 8.463], [1.21, 9.049, 8.127], [5.143, 7.518, 6.155], [9.977, 2.309, 6.462], [6.767, 8.098, 10.254], [7.725, 2.995, 11.667], [1.518, 9.083, 11.557], [9.336, 6.486, 6.178], [7.905, 10.429, 8.482], [3.334, 0.586, 10.774], [2.366, 6.455, 7.372], [0.948, 1.643, 6.128], [5.874, 9.624, 12.226], [6.171, 0.856, 10.082], [7.331, 5.355, 7.242], [9.769, 9.458, 16.899], [8.602, 1.874, 5.654], [3.765, 3.25, 9.659], [1.222, 7.476, 7.917], [6.362, 3.542, 5.593], [3.753, 7.246, 7.018], [2.174, 0.802, 6.808], [4.797, 5.677, 12.124], [5.979, 4.816, 6.523], [10.334, 9.829, 8.402], [5.356, 10.391, 7.692], [4.13, 4.898, 9.12], [1.809, 9.721, 6.779], [3.47, 5.983, 12.923], [6.554, 3.087, 12.822], [3.577, 0.885, 5.987], [9.356, 1.107, 10.329], [5.608, 4.37, 12.639], [0.25, 7.982, 11.529], [8.545, 7.534, 8.373], [7.65, 5.631, 22.807], [1.876, 4.148, 19.82], [2.399, 6.75, 23.104], [0.026, 2.664, 18.313], [6.908, 9.195, 19.517], [9.401, 1.498, 23.105], [2.695, 4.052, 15.271], [7.648, 8.157, 22.615], [7.127, 5.799, 19.251], [4.149, 4.166, 24.204], [4.14, 2.91, 22.62], [5.899, 8.123, 24.566], [2.398, 1.501, 23.105], [6.473, 7.992, 16.793], [5.901, 6.749, 23.098], [4.148, 9.416, 24.201], [2.402, 5.316, 24.633], [7.248, 0.057, 15.928], [9.149, 9.303, 20.746], [0.646, 8.156, 22.617], [7.711, 9.464, 17.6], [0.66, 2.558, 20.319], [4.041, 0.667, 20.325], [5.902, 5.315, 24.627], [0.647, 2.907, 22.622], [5.973, 1.111, 20.991], [0.68, 9.228, 20.52], [5.9, 1.499, 23.103], [9.4, 2.871, 24.575], [2.396, 8.123, 24.573], [5.899, 0.063, 24.63], [2.4, 0.065, 24.631], [4.148, 0.384, 22.811], [7.648, 2.907, 22.619], [5.758, 7.089, 21.01], [7.204, 2.038, 16.085], [7.73, 7.485, 20.299], [0.624, 5.737, 20.101], [10.462, 7.392, 17.229], [1.94, 1.311, 16.543], [9.344, 1.552, 20.99], [0.649, 9.412, 24.202], [7.65, 9.411, 24.2], [9.4, 0.062, 24.632], [7.896, 3.952, 17.093], [2.374, 1.663, 21.029], [4.384, 9.588, 19.217], [3.956, 8.009, 20.38], [2.397, 6.678, 20.991], [7.65, 0.382, 22.813], [7.361, 6.089, 17.29], [0.178, 0.829, 17.356], [9.398, 8.12, 24.57], [7.824, 0.256, 20.464], [9.467, 6.702, 21.0], [7.651, 4.165, 24.2], [9.981, 4.169, 20.605], [9.398, 5.314, 24.629], [4.308, 2.153, 19.073], [0.65, 4.164, 24.206], [7.985, 0.836, 18.52], [5.898, 2.874, 24.571], [10.382, 5.56, 18.197], [0.65, 0.38, 22.812], [0.651, 5.629, 22.813], [2.398, 2.874, 24.577], [9.401, 6.748, 23.1], [4.141, 8.159, 22.617], [9.348, 1.844, 16.136], [4.148, 5.633, 22.812], [0.786, 7.835, 19.125], [5.495, 5.53, 16.727], [8.532, 7.665, 18.343], [8.297, 8.491, 14.181], [1.494, 6.945, 16.094], [4.08, 8.486, 10.886], [5.157, 2.147, 16.193], [4.238, 4.555, 20.337], [4.34, 7.247, 16.8], [2.615, 9.523, 20.941], [3.087, 1.908, 13.984], [10.335, 7.661, 13.018], [0.654, 0.344, 19.286], [1.769, 5.552, 14.179], [7.76, 3.513, 19.961], [3.939, 6.802, 18.763], [3.461, 2.896, 17.207], [5.563, 1.77, 12.5], [10.012, 3.958, 16.663], [8.953, 6.558, 16.022]]}, "structure_after_r2SCAN": {"cell_angstrom": [10.5, 10.5, 30.0], "elements": "O O O O Si O O Si Si Si O O Si O O O O Si Si O O O O O Si Si O Si O O O O O Si Si Si O Si Si Si Si O O O O O O Si O O O O O O O O O O Si Si Si O O Si O O Si O O O Si O O O Hf O O Hf O O O Hf O O Hf O Hf Hf O O O O Hf Hf Hf O O O Hf Hf O O O O O O O Hf Hf Hf Hf O O Hf Hf O O O O Hf O O Hf Hf O Hf O Hf O O O Hf O O O O O O Hf O O O O O O Ba O O O Ba Bi O Ba O O Bi Ba O Bi O Bi O", "tags": "010010111110011101101110100110101000000001110010011010100001000001101110212112121222212221121112211222222211111112221111121121121212121222221211111111111111111111", "positions_angstrom": [[6.782, 2.084, 7.606], [7.924, 0.623, 12.265], [2.41, 1.189, 8.404], [6.141, 0.869, 5.367], [2.797, 9.567, 10.65], [6.708, 7.78, 6.635], [5.824, 7.081, 12.288], [8.868, 1.815, 11.654], [10.132, 5.594, 9.885], [5.597, 8.363, 11.332], [1.863, 3.76, 12.559], [4.824, 8.987, 5.488], [7.979, 6.825, 7.053], [7.355, 3.011, 14.152], [4.69, 5.668, 10.407], [0.61, 6.792, 10.466], [10.348, 5.186, 8.288], [2.813, 1.948, 9.776], [8.253, 7.64, 9.948], [9.706, 1.882, 8.009], [1.401, 2.322, 10.417], [9.293, 8.604, 10.763], [8.612, 6.092, 10.332], [5.014, 4.557, 7.804], [6.384, 0.661, 11.669], [10.426, 5.354, 6.673], [1.465, 5.712, 6.221], [0.759, 3.232, 11.579], [2.405, 9.247, 9.159], [2.702, 5.34, 8.499], [10.354, 4.299, 10.787], [10.083, 3.88, 6.116], [10.19, 2.289, 12.429], [9.359, 0.531, 8.843], [7.016, 2.098, 5.994], [4.957, 0.007, 6.095], [5.346, 5.989, 5.545], [6.513, 0.741, 8.463], [1.21, 9.049, 8.127], [5.143, 7.518, 6.155], [9.977, 2.309, 6.462], [6.725, 8.171, 10.173], [7.779, 3.039, 11.54], [1.463, 9.162, 11.497], [9.336, 6.486, 6.178], [7.905, 10.429, 8.482], [3.287, 0.65, 10.773], [2.366, 6.455, 7.372], [0.948, 1.643, 6.128], [5.912, 9.706, 12.193], [6.169, 0.893, 10.064], [7.331, 5.355, 7.242], [9.908, 9.605, 16.63], [8.602, 1.874, 5.654], [3.775, 3.27, 9.657], [1.222, 7.476, 7.917], [6.362, 3.542, 5.593], [3.753, 7.246, 7.018], [2.174, 0.802, 6.808], [4.853, 5.756, 12.078], [5.979, 4.816, 6.523], [10.334, 9.829, 8.402], [5.356, 10.391, 7.692], [4.13, 4.898, 9.12], [1.809, 9.721, 6.779], [3.545, 6.084, 12.887], [6.656, 3.188, 12.744], [3.577, 0.885, 5.987], [9.398, 1.096, 10.325], [5.704, 4.467, 12.556], [0.222, 8.038, 11.491], [8.545, 7.534, 8.373], [7.776, 5.763, 22.506], [2.001, 4.276, 19.513], [2.524, 6.882, 22.803], [0.168, 2.793, 18.027], [7.044, 9.355, 19.23], [9.526, 1.63, 22.804], [2.706, 4.196, 15.139], [7.774, 8.289, 22.314], [7.246, 5.96, 18.952], [4.274, 4.298, 23.903], [4.266, 3.041, 22.32], [6.025, 8.254, 24.266], [2.524, 1.633, 22.804], [6.62, 8.132, 16.499], [6.026, 6.88, 22.798], [4.274, 9.547, 23.901], [2.527, 5.448, 24.332], [7.361, 0.17, 15.653], [9.257, 9.464, 20.426], [0.771, 8.288, 22.316], [7.843, 9.603, 17.332], [0.789, 2.69, 20.036], [4.162, 0.772, 20.06], [6.028, 5.446, 24.326], [0.773, 3.039, 22.322], [6.093, 1.257, 20.696], [0.789, 9.359, 20.252], [6.026, 1.631, 22.802], [9.525, 3.003, 24.274], [2.522, 8.255, 24.272], [6.025, 0.195, 24.329], [2.526, 0.197, 24.33], [4.274, 0.516, 22.51], [7.774, 3.038, 22.318], [5.885, 7.222, 20.71], [7.346, 2.123, 15.97], [7.861, 7.643, 20.014], [0.757, 5.87, 19.809], [10.588, 7.548, 16.965], [2.13, 1.454, 16.305], [9.46, 1.7, 20.677], [0.774, 9.544, 23.901], [7.775, 9.543, 23.899], [9.526, 0.193, 24.331], [8.04, 4.085, 16.885], [2.498, 1.791, 20.733], [4.532, 9.696, 18.948], [4.083, 8.12, 20.082], [2.53, 6.79, 20.689], [7.776, 0.514, 22.512], [7.49, 6.211, 17.003], [0.356, 0.964, 17.08], [9.524, 8.252, 24.269], [7.933, 0.435, 20.161], [9.597, 6.852, 20.696], [7.776, 4.297, 23.899], [10.116, 4.312, 20.321], [9.524, 5.446, 24.328], [4.421, 2.235, 18.799], [0.776, 4.295, 23.905], [8.0, 1.044, 18.181], [6.024, 3.006, 24.27], [10.528, 5.7, 17.9], [0.776, 0.512, 22.511], [0.777, 5.761, 22.512], [2.524, 3.005, 24.276], [9.527, 6.88, 22.799], [4.266, 8.291, 22.316], [9.498, 1.946, 15.883], [4.274, 5.765, 22.511], [0.915, 7.976, 18.842], [5.639, 5.685, 16.366], [8.678, 7.808, 18.06], [8.26, 8.599, 14.022], [1.668, 7.11, 15.833], [4.064, 8.578, 10.912], [5.288, 2.318, 15.975], [4.347, 4.666, 20.082], [4.469, 7.391, 16.506], [2.728, 9.64, 20.636], [3.209, 2.028, 13.86], [10.37, 7.69, 12.978], [0.77, 0.483, 19.009], [1.776, 5.684, 14.049], [7.878, 3.704, 19.728], [4.08, 6.91, 18.456], [3.604, 3.079, 16.999], [5.64, 1.875, 12.458], [10.137, 4.075, 16.397], [9.093, 6.693, 15.755]]}, "run_times": ["melt and quench of 2 cells with the learned potential PET-MAD, 64 runs (162 atoms): 2,281 to 5,493 s each on 4 vCPUs (AMD EPYC, Intel Xeon).", "r²SCAN relaxation, 128 runs (162 atoms): 98 to 1,058 s each on 16 vCPUs (AMD EPYC, Intel Xeon).", "HSE06 single point, 4 runs (162 atoms): 398 to 1,083 s each on 16 vCPUs (AMD EPYC, Intel Xeon)."]}